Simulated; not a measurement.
{"series": "Core levels of the products of the adsorption of C2H4 on amorphous SiO₂", "what_changes": "how the surface is ended", "about": "These values are gathered from the members' own records, and the series may have further members that aren't given here. A pair of members is compared in the methods that have both. The methods disagree on it if two put it in opposite orders, each by more than any stated margin, and it's otherwise too close to tell if one is within that margin. Signs are counted likewise. A percentage is null where the mean size is within the margin. Agreement between methods doesn't show that they're right.", "quantities": [{"quantity": "C 1s binding energy from the clean face's vacuum level, in eV", "methods_and_checks": ["Plane-wave PAW DFT in VASP 6.6.1, as the difference of total energies with and without a core hole, corrected on a surface for the hole's periodic images. Each functional takes the same structure, which r²SCAN+rVV10 in our DFT code relaxed, mostly from a learned potential's proposal. Each element's binding energies are tied to one measured line, so the functionals' agreement on their size shows little, and it's their changes between members that test them. The runs have a frozen core, and on our test molecules r²SCAN's 2p shifts of Al, Si, P and S were on average 6 to 7% larger than all-electron PySCF's, by up to 0.6 eV, and some metals' were off by as large a share or more. A small shift whose initial- and final-state parts nearly cancel can be off by a larger one. A member with unlike atoms of an element gives the sort that its note names. Unless the quantity names an element, that atom can be of another element from one member to the next, as the one that binds comes first. Outside metals each face has its own zero, its vacuum level, so a change of binding energy between faces includes that of their potentials, and spectra wouldn't show it as it stands. Members can differ in their site and coverage, and their own records have the known errors."], "members": [{"member": "amorphous SiO₂ with 4.1 Si–CH₃ per nm²", "note": "1s of C in C2H4, bonded to 2 H and C, and to Si of the surface; its sort is unchecked against measurements", "r²SCAN": 289.35, "HSE06": 289.4, "PBEsol": 289.41}, {"member": "amorphous SiO₂ with 4.1 OH per nm²", "note": "1s of C in C2H4, bonded to 2 H and C, and to O of the surface; its sort is unchecked against measurements", "r²SCAN": 292.48, "HSE06": 292.54, "PBEsol": 292.4}, {"member": "dried amorphous SiO₂, with strained, exposed Si and 1.4 free OH per nm²", "note": "1s of C in C2H4, bonded to 2 H and C, and to O of the surface; its sort is unchecked against measurements", "r²SCAN": 292.4, "HSE06": 292.46, "PBEsol": 292.35}], "agreement": {"margin": 0.1, "all methods": {"on_each_member's_sign": {"agree": 3, "disagree": 0}, "on_each_pair's_order": {"agree": 2, "disagree": 0, "too_close_to_tell": 1}}, "HSE06 against r²SCAN": {"on_each_member's_sign": {"agree": 3, "disagree": 0}, "on_each_pair's_order": {"agree": 2, "disagree": 0, "too_close_to_tell": 1}, "mean_difference": 0.0567, "mean_absolute_difference_as_percent_of_the_mean_size": 0.0, "mean_absolute_difference_in_changes_between_members_as_percent_of_their_mean_size": 0.3}, "PBEsol against r²SCAN": {"on_each_member's_sign": {"agree": 3, "disagree": 0}, "on_each_pair's_order": {"agree": 2, "disagree": 0, "too_close_to_tell": 1}, "mean_difference": -0.0233, "mean_absolute_difference_as_percent_of_the_mean_size": 0.0, "mean_absolute_difference_in_changes_between_members_as_percent_of_their_mean_size": 4.5}}}, {"quantity": "shift from free C2H4's C bonded to 2 H and C, in eV", "methods_and_checks": ["Plane-wave PAW DFT in VASP 6.6.1, as the difference of total energies with and without a core hole, corrected on a surface for the hole's periodic images. Each functional takes the same structure, which r²SCAN+rVV10 in our DFT code relaxed, mostly from a learned potential's proposal. Each element's binding energies are tied to one measured line, so the functionals' agreement on their size shows little, and it's their changes between members that test them. The runs have a frozen core, and on our test molecules r²SCAN's 2p shifts of Al, Si, P and S were on average 6 to 7% larger than all-electron PySCF's, by up to 0.6 eV, and some metals' were off by as large a share or more. A small shift whose initial- and final-state parts nearly cancel can be off by a larger one. A member with unlike atoms of an element gives the sort that its note names. Unless the quantity names an element, that atom can be of another element from one member to the next, as the one that binds comes first. Outside metals each face has its own zero, its vacuum level, so a change of binding energy between faces includes that of their potentials, and spectra wouldn't show it as it stands. Members can differ in their site and coverage, and their own records have the known errors."], "members": [{"member": "amorphous SiO₂ with 4.1 Si–CH₃ per nm²", "note": "1s of C in C2H4, bonded to 2 H and C, and to Si of the surface; counted from free C2H4's C bonded to 2 H and C; its sort is unchecked against measurements", "r²SCAN": -1.49, "HSE06": -1.45, "PBEsol": -1.52}, {"member": "amorphous SiO₂ with 4.1 OH per nm²", "note": "1s of C in C2H4, bonded to 2 H and C, and to O of the surface; counted from free C2H4's C bonded to 2 H and C; its sort is unchecked against measurements", "r²SCAN": 1.64, "HSE06": 1.69, "PBEsol": 1.47}, {"member": "dried amorphous SiO₂, with strained, exposed Si and 1.4 free OH per nm²", "note": "1s of C in C2H4, bonded to 2 H and C, and to O of the surface; counted from free C2H4's C bonded to 2 H and C; its sort is unchecked against measurements", "r²SCAN": 1.56, "HSE06": 1.61, "PBEsol": 1.42}], "agreement": {"margin": 0.1, "all methods": {"on_each_member's_sign": {"agree": 3, "disagree": 0}, "on_each_pair's_order": {"agree": 2, "disagree": 0, "too_close_to_tell": 1}}, "HSE06 against r²SCAN": {"on_each_member's_sign": {"agree": 3, "disagree": 0}, "on_each_pair's_order": {"agree": 2, "disagree": 0, "too_close_to_tell": 1}, "mean_difference": 0.0467, "mean_absolute_difference_as_percent_of_the_mean_size": 3.0, "mean_absolute_difference_in_changes_between_members_as_percent_of_their_mean_size": 0.3}, "PBEsol against r²SCAN": {"on_each_member's_sign": {"agree": 3, "disagree": 0}, "on_each_pair's_order": {"agree": 2, "disagree": 0, "too_close_to_tell": 1}, "mean_difference": -0.113, "mean_absolute_difference_as_percent_of_the_mean_size": 7.2, "mean_absolute_difference_in_changes_between_members_as_percent_of_their_mean_size": 4.5}}}, {"quantity": "shift from the substrate's own line, of a surface atom that the species has changed, in eV", "methods_and_checks": ["Plane-wave PAW DFT in VASP 6.6.1, as the difference of total energies with and without a core hole, corrected on a surface for the hole's periodic images. Each functional takes the same structure, which r²SCAN+rVV10 in our DFT code relaxed, mostly from a learned potential's proposal. Each element's binding energies are tied to one measured line, so the functionals' agreement on their size shows little, and it's their changes between members that test them. The runs have a frozen core, and on our test molecules r²SCAN's 2p shifts of Al, Si, P and S were on average 6 to 7% larger than all-electron PySCF's, by up to 0.6 eV, and some metals' were off by as large a share or more. A small shift whose initial- and final-state parts nearly cancel can be off by a larger one. A member with unlike atoms of an element gives the sort that its note names. Unless the quantity names an element, that atom can be of another element from one member to the next, as the one that binds comes first. Outside metals each face has its own zero, its vacuum level, so a change of binding energy between faces includes that of their potentials, and spectra wouldn't show it as it stands. Members can differ in their site and coverage, and their own records have the known errors."], "members": [{"member": "amorphous SiO₂ with 4.1 Si–CH₃ per nm²", "note": "2p3/2 of surface Si bonded to 3 O, and to C of the species; its sort is unchecked against measurements", "r²SCAN": -0.73, "HSE06": -0.71, "PBEsol": -0.67}, {"member": "amorphous SiO₂ with 4.1 OH per nm²", "note": "1s of surface O bonded to Si, and to C of the species; its sort is unchecked against measurements", "r²SCAN": -0.11, "HSE06": -0.08, "PBEsol": -0.04}, {"member": "dried amorphous SiO₂, with strained, exposed Si and 1.4 free OH per nm²", "note": "1s of surface O bonded to Si, and to C of the species; its sort is unchecked against measurements", "r²SCAN": -0.18, "HSE06": -0.18, "PBEsol": -0.13}], "agreement": {"margin": 0.1, "all methods": {"on_each_member's_sign": {"agree": 2, "disagree": 0, "too_close_to_tell": 1}, "on_each_pair's_order": {"agree": 2, "disagree": 0, "too_close_to_tell": 1}}, "HSE06 against r²SCAN": {"on_each_member's_sign": {"agree": 2, "disagree": 0, "too_close_to_tell": 1}, "on_each_pair's_order": {"agree": 2, "disagree": 0, "too_close_to_tell": 1}, "mean_difference": 0.0167, "mean_absolute_difference_as_percent_of_the_mean_size": 4.9, "mean_absolute_difference_in_changes_between_members_as_percent_of_their_mean_size": 4.8}, "PBEsol against r²SCAN": {"on_each_member's_sign": {"agree": 2, "disagree": 0, "too_close_to_tell": 1}, "on_each_pair's_order": {"agree": 2, "disagree": 0, "too_close_to_tell": 1}, "mean_difference": 0.06, "mean_absolute_difference_as_percent_of_the_mean_size": 17.6, "mean_absolute_difference_in_changes_between_members_as_percent_of_their_mean_size": 3.2}}}]}